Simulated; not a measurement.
{"formula": "Sc2Fe2Ga", "space_group": "Immm", "property": "orbital make-up of the electronic states", "method": {"name": "r²SCAN, with Löwdin's projections of the states", "program": "our DFT code", "known_error": "In our tests on 61 crystals, our DFT code and VASP agreed within 0.05 eV on a centre and 1 point on a share nine times in ten, but another choice of orbitals often changes a share by 10 to 60% of itself, and typically moves a centre by 0.1 eV, or by 0.3 for an early metal's d and 0.7 for a metal's p."}, "notes": ["Our DFT code projects the states on free atoms' orbitals, made orthogonal by Löwdin's method, and our own script averages over energy, so counts and shares are approximate.", "A shell's centre is the mean energy of the middle 80% of its filled states, over all its element's atoms, and its marks are the means around their 10% and 90% points. Its count includes its share of the bonds, so a formally empty shell has one too.", "Energies are from the Fermi level, and states are counted down to −12 eV, or −17 for Sc 3d, Ga 4s and Ga 4p. A shell may have gaps between its marks, so its centre is a mean and needn't be a level. Weight in a distant band can pull a mark far out, and the centre too.", "Densities of states are of both spins, and are converged to about 5%, except beside narrow peaks and in dips. Those at the Fermi level are averaged over about 0.1 eV, so beside a steep edge they take in its tail.", "The rest of the states lies in shells that aren't named, such as most elements' outer s, or in no orbital, as between the atoms. Most metals' empty p shells aren't projected on, so their neighbours' counts and shares take in part of that weight.", "The d shell of Sc is wide enough to take in part of the neighbours' states, so its weight in the filled states and at the Fermi level can be too high.", "The remaining notes are on the crystal's structure and ground state.", "r²SCAN puts the magnetic metals Cr, Fe and Co too low in energy beside many of their compounds, so one that has been made can seem unstable, most of all where that element is among its competing phases.", "r²SCAN can give a metal moments that are too large, or that the real one lacks, and can choose the wrong order."], "values": {"filled_shells": {"Sc 3d": {"electrons_per_atom": 1.9, "centre_eV": -1.76, "lower_mark_eV": -4.3, "upper_mark_eV": -0.5}, "Fe 3d": {"electrons_per_atom": 6.8, "centre_eV": -2.16, "lower_mark_eV": -3.6, "upper_mark_eV": -0.7}, "Ga 4s": {"electrons_per_atom": 1.3, "centre_eV": -7.03, "lower_mark_eV": -8.2, "upper_mark_eV": -2.9}, "Ga 4p": {"electrons_per_atom": 2.8, "centre_eV": -2.88, "lower_mark_eV": -4.7, "upper_mark_eV": -0.8}}, "states_at_the_fermi_level_per_eV_per_atom": 0.64, "mean_states_per_eV_per_atom_in_ranges_from_the_fermi_level": {"−1.5 to 0 eV": 0.95, "−0.3 to 0 eV": 0.48, "0 to 0.3 eV": 0.75, "0 to 1.5 eV": 0.96}, "shares_at_the_fermi_level_percent": {"Fe 3d": 38, "Sc 3d": 28, "Ga 4p": 15, "Ga 4s": 1, "the rest": 18}, "states_at_the_fermi_level_per_eV_per_atom_of_its_element": {"Sc 3d": 0.44, "Fe 3d": 0.6, "Ga 4s": 0.047, "Ga 4p": 0.49}}, "structure": {"cell": {"a": 4.157, "b": 5.084, "c": 7.907}, "sites": [["Sc", "4i", 0, 0, 0.3059], ["Fe", "4g", 0, 0.2662, 0], ["Ga", "2b", 0, 0.5, 0.5]], "relaxed_in": "r²SCAN", "starting_structure": "a calculated one from the Alexandria database"}, "ground_state": {"method": "r²SCAN", "program": "our DFT code", "energy_above_hull_meV_per_atom": 180, "magnetic_order": "antiferromagnetic"}, "notes_on_the_results": {"notes": ["Within 1.5 eV of the Fermi level the density of states, per eV and atom and averaged over about 0.1 eV, is highest (1.68) at −0.70 eV. It stays above half of that from −1.13 to −0.48 eV. Within 1.5 eV of the Fermi level it is lowest (0.44) at −0.15 eV."]}, "run_times": {"this_property": ["Our DFT code, r²SCAN single point with density of states (10 atoms, 315 k-points, 1,872-point k-mesh for the density of states, spin-polarised): 32 s on 16 vCPUs (AMD EPYC)."]}}